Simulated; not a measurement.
{"series": "Films of LuCd2 (space group P6/mmm) with diffuse faces", "what_changes": "the face and the current's direction", "about": "These values are gathered from the members' own records, and the series may have further members that aren't given here. A pair of members is compared in the methods that have both. The methods disagree on it if two put it in opposite orders, each by more than any stated margin, and it's otherwise too close to tell if one is within that margin. Signs are counted likewise. A percentage is null where the mean size is within the margin. Agreement between methods doesn't show that they're right.", "quantities": [{"quantity": "the resistivity at 10 nm and 295 K, in µΩ cm", "methods_and_checks": ["Plane-wave PAW DFT, on perfect crystals, each at its functional's own 0 K lattice. Each film or square line is a flawless single crystal at 295 K, with the bulk's bands, and with walls that are assumed to scatter every electron diffusely. Grain boundaries, liners, surface states and confinement are left out, so the narrowest widths only show that model's limit. It's solved in the relaxation-time approximation, in which each state takes the transport time of the nearest patch of the Fermi surface in the bulk's full Boltzmann solution for scattering by phonons. A mean is over 192 evenly spread orientations, as for long grains in series. This model passed its lab check on elemental metals' films. With diffuse faces the main method differed from 16 measured rises in resistivity of thin single-crystal films, of 6 elemental metals and nearly all from one laboratory, by 39% on average (12 too low), where our limit for passing is 50%, and gave about half of the one magnet's. It differed from 12 less certain values by a factor of 1.5 on average. An earlier study of this model missed a stricter limit on more films. Lines are unchecked. No compound has a firm check. The indices count a conventional cell whose a, b and c are 4.87, 4.87 and 3.37 Å. In r²SCAN, PBEsol, RPBE and r²SCAN with spin–orbit coupling the program warned that its phonons hadn't converged with their meshes. Its lattice has imaginary harmonic phonons at 295 K in r²SCAN and r²SCAN with spin–orbit coupling, of up to 3.8i meV. Whether the real crystal keeps this structure wasn't calculated."], "members": [{"member": "(0001), with the current along [11-20]", "PBEsol": 22.7, "RPBE": 22.8}, {"member": "(0001), with the current at right angles to [11-20]", "PBEsol": 22.7, "RPBE": 22.8}, {"member": "(10-10), with the current along [0001]", "PBEsol": 15.1, "RPBE": 16.4}, {"member": "(10-10), with the current at right angles to [0001]", "PBEsol": 23.2, "RPBE": 23.4}, {"member": "(11-20), with the current along [0001]", "PBEsol": 15.2, "RPBE": 16.5}, {"member": "(11-20), with the current at right angles to [0001]", "PBEsol": 25.8, "RPBE": 26.1}, {"member": "(10-11), with the current along [-12-10]", "PBEsol": 23.5, "RPBE": 23.7}, {"member": "(10-11), with the current at right angles to [-12-10]", "PBEsol": 23.1, "RPBE": 23.9}], "agreement": {"margin": 0.2, "RPBE against PBEsol": {"on_each_member's_sign": {"agree": 8, "disagree": 0}, "on_each_pair's_order": {"agree": 24, "disagree": 0, "too_close_to_tell": 4}, "mean_difference": 0.537, "mean_absolute_difference_as_percent_of_the_mean_size": 2.5, "mean_absolute_difference_in_changes_between_members_as_percent_of_their_mean_size": 13.8}}}]}